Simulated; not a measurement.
{"formula": "Na2LiF3", "space_group": "Immm", "property": "relaxed structure and formation energy", "method": {"name": "r²SCAN", "program": "dft", "known_error": "On oxides and halides in our tests, it missed measured formation enthalpies by 0.07 eV per atom and volumes by 1% on average. Its competing phases and elements may have used any of our builds. Put on one zero, their energies agreed within 0.13 meV per atom in nine of ten, but about one magnetic run in fifty ended in another state."}, "notes": ["A learned potential took the relaxation's first steps, and DFT finished it. No distortion of lower symmetry was looked for, except any that an order of spins or orbitals brings, so the crystal may be unstable against one.", "The hull is built from a list of measured and predicted phases of these elements, in the same method. Most of those were relaxed by a learned potential and then loosely by DFT, which in a few left the potential's cell as it was.", "A label such as F1 counts that element's sites, in the structure's order.", "The formation energy is relative to bcc Na, bcc Li and F₂ molecules.", "Our list of phases has no other structure of this formula, so none was compared.", "The gap of a halide in r²SCAN is typically 25 to 35% too narrow, by our tests."], "values": {"formation_energy_eV_per_atom": -2.981, "energy_above_hull_meV_per_atom": 44, "cohesive_energy_eV_per_atom": 4.04, "band_gap_eV": 7.76, "gap_is_direct": true, "least_direct_gap_eV": 7.76, "density_g_per_cm3": 2.81, "volume_Å3_per_atom": 10.82, "magnetic_order": "none", "dimensions_of_bonding": 3, "is_polar": false, "nearest_neighbours_Å": {"Li–F": 2.09, "Na–F": 2.2}, "neighbours": {"Na": "6 F (2 at 2.20, 2 at 2.25 and 2 at 2.30 Å) [NaF₆ octahedron, angles 84 to 93°]", "Li": "6 F (4 at 2.09 and 2 at 2.24 Å) [LiF₆ octahedron, angles 85 to 95°]", "F1": "4 Na at 2.20 Å and 2 Li at 2.24 Å", "F2": "2 Li at 2.09 Å and 4 Na (2 at 2.25 and 2 at 2.30 Å)"}, "shortest_distances_of_other_pairs_Å": {"Na–Na": 3.09, "Li–Li": 3.09, "Na–Li": 3.12}, "lowest_mixture_of_other_formulas": [{"formula": "NaF", "space_group": "Fm-3m", "share_of_atoms": 0.667, "formation_energy_eV_per_atom": -2.951, "structure_is_from": "the Materials Project"}, {"formula": "LiF", "space_group": "Fm-3m", "share_of_atoms": 0.333, "formation_energy_eV_per_atom": -3.171, "structure_is_from": "the Materials Project"}], "energy_above_that_mixture_meV_per_atom": 44}, "structure": {"cell": {"a": 3.09, "b": 4.481, "c": 9.379}, "sites": [["Na", "4i", 0, 0, 0.3324], ["Li", "2a", 0, 0, 0], ["F", "2d", 0.5, 0, 0.5], ["F", "4j", 0.5, 0, 0.1506]], "relaxed_in": "r²SCAN", "before_relaxation": {"source": "a calculated one from the Alexandria database", "space_group": "Immm", "cell": {"a": 3.14, "b": 4.57, "c": 9.578}, "sites": [["Na", "4i", 0, 0, 0.3323], ["Li", "2a", 0, 0, 0], ["F", "2d", 0.5, 0, 0.5], ["F", "4j", 0.5, 0, 0.1505]]}}, "notes_on_the_results": {"notes": ["Through its 6 F, Na shares edges with 7 Na and 5 Li, and corners with 4 Na (Na–F–Na 172 to 180°) and 2 Li. Through its 6 F, Li shares edges with 10 Na and 2 Li, and corners with 4 Na and 2 Li (Li–F–Li 180°).", "The relaxed crystal is itself among the listed phases, one from Alexandria.", "No moments survive from a start with parallel spins.", "The band gap is direct, at Γ."]}, "run_times": {"relaxation_and_ground_state": ["The learned potential PET-MAD, first guess at the structure, which DFT may not use (6 atoms): 11 s on 4 vCPUs (Intel Xeon).", "r²SCAN single point, 2 runs (6 atoms): 3 s (135 k-points, spin-polarised) and 6 s (560 k-points) on 4 vCPUs.", "r²SCAN relaxation (6 atoms, 135 k-points, 5 steps): 10 s on 4 vCPUs (Intel Xeon).", "r²SCAN single point with band energies, 2 runs (6 atoms, 135 k-points): 7 s (bands at 162 k-points) and 9 s (bands at 4 k-points) on 4 vCPUs (Intel Xeon).", "Together these used 3.1 vCPU-minutes."]}}